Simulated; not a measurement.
{"formula": "GaSb", "space_group": "F-43m", "property": "sound speeds, the Debye temperature, and rough estimates of the thermal conductivity", "method": {"name": "Christoffel's equation for sound, starting from the crystal as relaxed in r²SCAN+rVV10", "program": "dft", "run_in": "r²SCAN+rVV10", "by_quantity": ["Debye temperature, longitudinal speed of sound, transverse speed of sound: r²SCAN+rVV10, from the elastic constants"], "in_general": "The elastic constants, from strained cells in the ground state's own method, give the speeds and the Debye temperature. Cahill's model gives the conductivity of a glass, and Slack's formula a rough one for the crystal, with no scattering calculated and the anharmonicity guessed from Poisson's ratio. In our test on 51 measured crystals, with r²SCAN's elastic constants, Slack's was typically off by a factor of 2.6, either way. The ground state's own program gives the stresses. Our own scripts fit the elastic constants to them, and apply the published formulas."}, "structure": {"cell": {"a": 6.104}, "sites": [["Ga", "4a", 0, 0, 0], ["Sb", "4c", 0.25, 0.25, 0.25]], "relaxed_in": "r²SCAN+rVV10", "starting_structure": "a calculated one from the Materials Project"}, "values": {"longitudinal_sound_speed_of_a_polycrystal_in_km/s": 4.28, "shear_sound_speed_of_a_polycrystal_in_km/s": 2.5, "Debye_mean_of_the_sound_speeds_in_km/s": 2.75, "highest_sound_speed_in_any_direction_in_km/s": 4.53, "lowest_sound_speed_in_any_direction_in_km/s": 2.09, "acoustic_impedance_of_a_polycrystal_in_MRayl": 23.9, "Debye_temperature_from_the_elastic_constants_in_K": 268, "least_lattice_thermal_conductivity_at_300_K_by_Cahill's_model_in_W/(m_K)": 0.53, "lattice_thermal_conductivity_at_300_K_by_Slack's_formula_in_W/(m_K)": 17.9}, "notes_on_the_results": {"notes": ["Sound, from the elastic constants by the DFT code's r²SCAN+rVV10: in a polycrystal 4.28 km/s lengthwise and 2.50 in shear, from a bulk modulus of 55.9 GPa, a shear modulus of 34.9 GPa and a density of 5.59 g/cm³. Its acoustic impedance is 23.9 MRayl.", "The three waves' speeds in km/s are 3.98, 2.81 and 2.81 along a. Over all directions they range from 2.09 to 4.53.", "Debye temperature: 268 K, from a mean speed of 2.75 km/s, which is over the single crystal's directions and weights the slowest waves most.", "Cahill's model gives 0.53 W/(m K) at 300 K for the conductivity that its lattice would have as a glass, which is roughly the least that it could have.", "Slack's formula gives 18 W/(m K) at 300 K, for 2 atoms in the primitive cell and a Grüneisen parameter of 1.46, which is only guessed from Poisson's ratio, 0.24. No scattering of phonons was calculated."]}, "run_times": {"this_calculation": ["r²SCAN+rVV10 relaxation in a fixed cell for the elastic constants, 2 runs (2 atoms, 1,024 k-points, 3 steps): 47 s to 1.7 min each on 4 vCPUs (Intel Xeon)."]}}